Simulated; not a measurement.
{"formula": "Cs3NaU3S8", "space_group": "R-3m", "property": "orbital make-up of the electronic states", "method": {"name": "r²SCAN+rVV10, with Löwdin's projections of the states", "program": "our DFT code", "known_error": "In our tests on 61 crystals, our DFT code and VASP agreed within 0.05 eV on a centre and 1 point on a share nine times in ten, but another choice of orbitals often changes a share by 10 to 60% of itself, and typically moves a centre by 0.1 eV, or by 0.3 for an early metal's d and 0.7 for a metal's p."}, "notes": ["Our DFT code projects the states on free atoms' orbitals, made orthogonal by Löwdin's method, and our own script averages over energy, so counts and shares are approximate.", "A shell's centre is the mean energy of the middle 80% of its filled states, over all its element's atoms, and its marks are the means around their 10% and 90% points. Its count includes its share of the bonds, so a formally empty shell has one too.", "Energies are from the valence-band top, and states are counted down to −12 eV, or −17 for Cs 5p, U 6d and S 3p. A shell may have gaps between its marks, so its centre is a mean and needn't be a level. Weight in a distant band can pull a mark far out, and the centre too.", "In reality the 5f states of U are much changed by spin–orbit coupling and by correlation, which are left out, so their figures are only a rough guide.", "The shares of the highest filled and the lowest empty state are means over any states that are degenerate with them. Those within 0.3 eV can differ, since a flatter band nearby can outweigh that state.", "The rest of the states lies in shells that aren't named, such as most elements' outer s, or in no orbital, as between the atoms. Most metals' empty p shells aren't projected on, so their neighbours' counts and shares take in part of that weight.", "The empty d shell of Cs isn't projected on, so the other atoms' shares take in part of that weight.", "The d shell of U is wide enough to take in part of the neighbours' states, so its weight in the filled states can be too high.", "These states are calculated without spin–orbit coupling, which would split Cs 5p.", "The remaining notes are on the crystal's structure and ground state.", "A partly filled 5f shell has several states in r²SCAN, and a calculation can end in one that is up to 0.1 eV per atom above the lowest, with another gap and another ranking of the magnetic orders.", "The ground state's moments on uranium are the spins alone, without the orbital moments that spin–orbit coupling brings. The real moments on uranium, and their order, may be quite different, or they may vanish.", "r²SCAN puts the filled 5f levels of uranium too high and the empty ones too low, so the real gap may be much wider than r²SCAN's.", "With spin–orbit coupling a gap in r²SCAN+rVV10 is usually too narrow, so it needn't be nearer the real one than the gap without.", "r²SCAN+rVV10 can choose the wrong magnetic order, or give one to a crystal that really has none."], "caution": "The crystal's structure or ground state is in some doubt; see the notes after the results.", "structure": {"cell": {"a": 8.157, "c": 23.989}, "sites": [["Cs", "9d", 0.5, 0, 0.5], ["Na", "3a", 0, 0, 0], ["U", "9e", 0.5, 0, 0], ["S", "6c", 0, 0, 0.2722], ["S", "18h", 0.1554, 0.8446, 0.6068]], "relaxed_in": "r²SCAN+rVV10", "starting_structure": "a calculated one from the Alexandria database"}, "values": {"filled_shells": {"Cs 5p": {"electrons_per_atom": 6.0, "centre_eV": -9.35, "lower_mark_eV": -9.9, "upper_mark_eV": -9.1}, "U 6d": {"electrons_per_atom": 2.3, "centre_eV": null, "lower_mark_eV": null, "upper_mark_eV": -2.4}, "U 5f": {"electrons_per_atom": 2.9, "centre_eV": -0.96, "lower_mark_eV": -2.7, "upper_mark_eV": -0.1}, "S 3p": {"electrons_per_atom": 4.7, "centre_eV": -2.8, "lower_mark_eV": -4.0, "upper_mark_eV": -1.8}}, "shares_within_0.3_eV_of_the_valence_band_top_percent": {"U 5f": 85, "S 3p": 6, "U 6d": 6, "the rest": 2}, "shares_within_0.3_eV_of_the_conduction_band_bottom_percent": {"U 5f": 79, "U 6d": 9, "S 3p": 8, "the rest": 4}, "shares_of_the_highest_filled_state_percent": {"U 5f": 92, "S 3p": 6, "the rest": 2}, "shares_of_the_lowest_empty_state_percent": {"U 5f": 86, "U 6d": 8, "S 3p": 3, "the rest": 3}, "other_spins_edge_below_the_valence_band_top_eV": 1.48, "other_spins_edge_above_the_conduction_band_bottom_eV": 0.87, "top_and_bottom_have_opposite_spins": false}, "ground_state": {"method": "r²SCAN+rVV10", "program": "our DFT code", "energy_above_hull_meV_per_atom": 19, "magnetic_order": "ferromagnetic", "kind_of_order_is_decided_in_this_method": false}, "notes_on_the_results": {"notes": ["Part of U 6d lies far down, among the s bands, which pull its lower mark down to −12.6 eV, and can pull its centre too, which comes out at −4.84 eV, so neither is given as a value.", "The highest energy at which Cs 5p holds most of the states is −9.02 eV, and the next band begins 4.35 eV above that.", "The remaining notes are on the crystal's structure and ground state.", "The magnetic order is undecided, since the lowest states are too close to rank with confidence."]}, "run_times": {"this_property": ["Our DFT code, r²SCAN+rVV10 single point with density of states (15 atoms, 5×5×5 k-mesh, 8×8×8 k-mesh for the density of states, spin-polarised): 2.1 min on 16 vCPUs (Intel Xeon)."]}}